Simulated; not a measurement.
{"formula": "CoRhIr", "space_group": "Imm2", "property": "plasma frequency and Fermi velocity", "method": {"name": "r²SCAN", "program": "The DFT code and BoltzTraP2 26.3.1", "known_error": "In our tests on 28 metals, its plasma frequencies missed the measured ones by 13% in the median and were mostly too high, most of all in the magnets Fe and FeSn, at 1.7 and 2.6 times the measured."}, "notes": ["BoltzTraP2 interpolated the bands from 2044 irreducible k-points. The sums over the Fermi surface are at 300 K, without spin–orbit coupling. The plasma frequency is Drude's, unscreened. All electrons are taken to have one mean free path λ, which isn't calculated. Correlations that make electrons heavier are left out.", "These are the figures of the magnetic order that is given, and can change much with that order.", "The remaining notes are on the crystal's structure and ground state.", "r²SCAN puts the magnetic metals Cr, Fe and Co too low in energy beside many of their compounds, so one that has been made can seem unstable, most of all where that element is among its competing phases.", "r²SCAN can give a metal moments that are too large, or that the real one lacks, and can choose the wrong order."], "caution": "The crystal's structure or ground state is in some doubt; see the notes after the results.", "values": {"plasma_frequency_eV": 5.65, "rms_fermi_velocity_1e5_m_per_s": 3.58, "resistivity_times_mean_free_path_1e-16_ohm_m2": 6.2, "lowest_plasma_frequency_eV": 4.94, "highest_plasma_frequency_eV": 6.58, "resistivity_times_mean_free_path_along_best_axis_1e-16_ohm_m2": 4.93, "resistivity_times_mean_free_path_along_worst_axis_1e-16_ohm_m2": 7.36, "spin_polarisation_of_current_percent": -26}, "structure": {"cell": {"a": 2.663, "b": 3.715, "c": 7.914}, "sites": [["Co", "2a", 0, 0, 0], ["Rh", "2a", 0, 0, 0.3325], ["Ir", "2a", 0, 0, 0.6613]], "relaxed_in": "r²SCAN", "starting_structure": "a calculated one from the Alexandria database"}, "ground_state": {"method": "r²SCAN", "program": "dft", "energy_above_hull_meV_per_atom": 86, "magnetic_order": "ferromagnetic", "kind_of_order_is_decided_in_this_method": false}, "notes_on_the_results": {"notes": ["The plasma frequency is 6.58 eV along a, 5.29 along b and 4.94 along c, with a root mean square of 5.65.", "The resistivity times λ is 4.93 × 10⁻¹⁶ Ω m² along a, 6.88 along b and 7.36 along c, with a harmonic mean of 6.20.", "The mean plasma frequency is 3.43 eV for the majority spin and 4.49 eV for the minority spin, which add in squares. In these sums the two spins have 0.59 and 0.66 states per eV and atom, with root-mean-square velocities of 3.17 and 3.90 × 10⁵ m/s. With one relaxation time, the current's spin polarisation is 26%, in favour of the minority spin.", "The remaining notes are on the crystal's structure and ground state.", "The magnetic order is undecided, since the lowest states are too close to rank with confidence."]}, "run_times": {"this_property": ["r²SCAN single point with band energies, 6 runs (3 atoms, 5,184 k-points, spin-polarised): from 27 s (bands at 320 k-points) to 53 s (bands at 1,022 k-points) on 16 vCPUs (Intel Xeon), summing to 3.7 min.", "BoltzTraP2, band interpolation and Boltzmann transport, 3 runs (3 atoms, 12 bands): from 11 s (308 irreducible k-points) to 24 s (2,044 irreducible k-points) on 4 vCPUs (AMD EPYC), summing to 47 s.", "Together these used 62 vCPU-minutes."]}}